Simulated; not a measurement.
{"formula": "InAlSb2", "space_group": "I-42d", "property": "shifts of the vibrations at Γ with pressure", "method": {"name": "harmonic modes at Γ, from force constants by displacements in r²SCAN+rVV10, in cells with 2% less and more volume, with the shape and atoms relaxed", "program": "The DFT code, with our own scripts for the modes and their slopes", "known_error": "In our tests on 14 insulators without moments, half of 62 measured slopes, all under 10 cm⁻¹ per GPa, were met within 0.4, and nine in ten within 1.1."}, "notes": ["A Grüneisen parameter is −d ln ν/d ln V, and a slope is that times the frequency over the bulk modulus, both at zero pressure and 0 K.", "Under 50 cm⁻¹ neither a Grüneisen parameter nor a slope counts as a value, since a small error in the forces can change them much.", "In our tests, two codes' Grüneisen parameters differed by up to 0.15 for lines above 170 cm⁻¹, and mostly by up to 0.4 for those from 90 to 150, and none under 90 was compared. For a line near 90 cm⁻¹ that pressure softens fast, they were −5.9 and −4.4.", "Polar modes are taken at their transverse frequencies.", "The values leave out spin–orbit coupling.", "The remaining notes are on the crystal's structure and ground state.", "Without spin–orbit coupling, a narrow gap in r²SCAN+rVV10 of a compound of Sb, Te, Hg or Tl can be too wide as well as too narrow.", "With spin–orbit coupling a gap in r²SCAN+rVV10 is usually too narrow, so it needn't be nearer the real one than the gap without."], "structure": {"cell": {"a": 6.335, "c": 12.634}, "sites": [["In", "4a", 0, 0, 0], ["Al", "4b", 0, 0, 0.5], ["Sb", "8d", 0.271, 0.25, 0.125]], "relaxed_in": "r²SCAN+rVV10", "starting_structure": "a calculated one from the Alexandria database"}, "values": {"highest_mode_slope_cm-1_per_GPa": 8.3, "highest_mode_gruneisen_parameter": 1.36, "least_gruneisen_parameter_of_modes_from_50_cm-1": -0.6, "modes": [{"frequency_cm-1": 48, "symmetry": "E", "allowed_in": "Raman and infrared", "gruneisen_parameter": null, "slope_cm-1_per_GPa": null, "kinetic_energy_and_motion": "Sb 51%, In 45%"}, {"frequency_cm-1": 68, "symmetry": "B1", "allowed_in": "Raman", "gruneisen_parameter": -0.5, "slope_cm-1_per_GPa": -0.7, "kinetic_energy_and_motion": "In 48%, Sb 47%"}, {"frequency_cm-1": 71, "symmetry": "B2", "allowed_in": "Raman and infrared", "gruneisen_parameter": -0.6, "slope_cm-1_per_GPa": -0.8, "kinetic_energy_and_motion": "Sb 59%, In 29%"}, {"frequency_cm-1": 82, "symmetry": "E", "allowed_in": "Raman and infrared", "gruneisen_parameter": -0.6, "slope_cm-1_per_GPa": -0.9, "kinetic_energy_and_motion": "Sb 74%"}, {"frequency_cm-1": 136, "symmetry": "A2", "allowed_in": "neither Raman nor infrared", "gruneisen_parameter": 1.3, "slope_cm-1_per_GPa": 3.4, "kinetic_energy_and_motion": "Sb 100%"}, {"frequency_cm-1": 136, "symmetry": "A1", "allowed_in": "Raman", "gruneisen_parameter": 1.3, "slope_cm-1_per_GPa": 3.5, "kinetic_energy_and_motion": "Sb 100%"}, {"frequency_cm-1": 153, "symmetry": "A2", "allowed_in": "neither Raman nor infrared", "gruneisen_parameter": 1.2, "slope_cm-1_per_GPa": 3.7, "kinetic_energy_and_motion": "Sb 100%"}, {"frequency_cm-1": 162, "symmetry": "E", "allowed_in": "Raman and infrared", "gruneisen_parameter": 1.3, "slope_cm-1_per_GPa": 4.1, "kinetic_energy_and_motion": "In 64%, Sb 33%; stretches In–Sb"}, {"frequency_cm-1": 173, "symmetry": "B1", "allowed_in": "Raman", "gruneisen_parameter": 1.28, "slope_cm-1_per_GPa": 4.3, "kinetic_energy_and_motion": "In 52%, Sb 47%; stretches In–Sb"}, {"frequency_cm-1": 175, "symmetry": "E", "allowed_in": "Raman and infrared", "gruneisen_parameter": 1.54, "slope_cm-1_per_GPa": 5.2, "kinetic_energy_and_motion": "Sb 52%, In 48%; stretches In–Sb"}, {"frequency_cm-1": 177, "symmetry": "B2", "allowed_in": "Raman and infrared", "gruneisen_parameter": 1.34, "slope_cm-1_per_GPa": 4.6, "kinetic_energy_and_motion": "Sb 59%, In 41%; stretches In–Sb"}, {"frequency_cm-1": 291, "symmetry": "E", "allowed_in": "Raman and infrared", "gruneisen_parameter": 1.52, "slope_cm-1_per_GPa": 8.5, "kinetic_energy_and_motion": "Al 88%; stretches Al–Sb"}, {"frequency_cm-1": 306, "symmetry": "E", "allowed_in": "Raman and infrared", "gruneisen_parameter": 1.31, "slope_cm-1_per_GPa": 7.7, "kinetic_energy_and_motion": "Al 85%; stretches Al–Sb"}, {"frequency_cm-1": 310, "symmetry": "B2", "allowed_in": "Raman and infrared", "gruneisen_parameter": 1.46, "slope_cm-1_per_GPa": 8.7, "kinetic_energy_and_motion": "Al 81%, Sb 19%; stretches Al–Sb"}, {"frequency_cm-1": 318, "symmetry": "B1", "allowed_in": "Raman", "gruneisen_parameter": 1.36, "slope_cm-1_per_GPa": 8.3, "kinetic_energy_and_motion": "Al 93%; stretches Al–Sb"}], "bulk_modulus_GPa": 52, "percent_change_of_axes_for_1_percent_of_volume": {"a": 0.34, "c": 0.32}}, "ground_state": {"method": "r²SCAN+rVV10", "program": "dft", "energy_above_hull_meV_per_atom": 0, "magnetic_order": "none"}, "notes_on_the_results": {"notes": ["A separate calculation of its harmonic spectrum, by frozen waves, found no imaginary mode at its own wavevectors."]}, "run_times": {"this_property": ["r²SCAN+rVV10 relaxation in a fixed cell, 5 runs (8 atoms, 147 k-points): from 8 s (1 step) to 11 s (3 steps) on 16 vCPUs (AMD EPYC), summing to 46 s.", "r²SCAN+rVV10 finite-difference Γ-point phonons with their ground state, 4 runs (8 atoms): from 52 s (5×5×5 k-mesh) to 2.5 min (392 k-points) on 16 vCPUs (AMD EPYC), summing to 7.4 min.", "Together these used 2.2 vCPU-hours."]}}